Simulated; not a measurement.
{"formula": "HgIn5Br6", "space_group": "C2/m", "property": "refractive index and optical absorption", "method": {"name": "r²SCAN+rVV10 by independent particles, moved to HSE06's gap, without excitons, local fields, phonons or spin–orbit coupling", "program": "dft", "known_error": "We have no test on magnets, and in our tests on 54 other crystals with direct gaps over 1.2 eV, it missed the refractive index measured below the gap by 3% on average."}, "notes": ["The onsets share the error of HSE06's gap. We have no test on such magnets, and in our tests on 44 magnetic insulators of 3d metals HSE06 missed the measured gap by 0.7 eV on average.", "The remaining notes are on the crystal's structure and ground state.", "r²SCAN+rVV10 can choose the wrong magnetic order, or give one to a crystal that really has none."], "caution": "Some of these results are doubtful; see the notes after them.", "structure": {"cell": {"a": 8.8, "b": 11.915, "c": 7.488, "beta": 103.03}, "sites": [["Hg", "2a", 0, 0, 0], ["In", "2d", 0, 0.5, 0.5], ["In", "4g", 0, 0.2917, 0], ["In", "4h", 0, 0.1381, 0.5], ["Br", "4i", 0.3234, 0, 0.7854], ["Br", "8j", 0.2043, 0.3306, 0.7033]], "relaxed_in": "r²SCAN+rVV10", "starting_structure": "a calculated one from the Alexandria database"}, "values": {"refractive_index_at_long_wavelengths": 3.52, "electronic_permittivity": 12.4, "refractive_index_at_589_nm": 2.78, "refractive_index_at_589_nm_by_polarisation": {"at 49° from a": 2.24, "at 36° from c": 2.73, "along b": 3.27}, "birefringence_at_long_wavelengths": 1.68, "birefringence_at_589_nm": 1.028, "abbe_number": null, "onset_of_direct_absorption_at_1_per_μm_eV": 0.66, "onset_above_band_gap_eV": 0.07, "onset_of_direct_absorption_at_10_per_μm_eV": 0.67, "direct_absorption_at_589_nm_per_μm": 4.1, "efficiency_of_an_ideal_solar_cell_0.5_μm_thick_by_direct_absorption_percent": 15.2}, "ground_state": {"method": "r²SCAN+rVV10", "program": "dft", "energy_above_hull_meV_per_atom": 93, "magnetic_order": "antiferromagnetic"}, "notes_on_the_results": {"notes": ["Every transition is moved up by 0.34 eV, which makes the least direct gap 0.66 eV, as in HSE06. The band gap in HSE06 is 0.58 eV, and without phonons nothing is absorbed between the two.", "The transition across r²SCAN+rVV10's least direct gap is weak: its Kane energy 2|p|²/m is 0.42 eV, as a mean over polarisations. The first transition at that point whose mean Kane energy is 1 eV or more lies 2.80 eV higher. But absorption is strong just above that gap, so the transition across the least direct gap doesn't describe the edge.", "The polarisations' onsets lie close together: their spread, from where one reaches 1 per μm to where all do, is 0.02 eV.", "Up to 8 eV, the mean ε₂, smoothed by 0.1 eV, has peaks of 22 at 0.7 eV, 1.7 at 1.7 eV and 8.0 at 5.1 eV.", "Light of 589 nm lies above the direct gap, so the index there is the real part of a complex one, which we haven't tested and which can change fast with the wavelength. The mean index rises by 0.3457 from 656 to 486 nm, for an Abbe number of 5.2, which doesn't count, since the crystal absorbs at or near those wavelengths.", "Sunlight (AM1.5G) offers 63.1 mA/cm² above the band gap of 0.58 eV, of which a film 500 nm thick on a mirror, with no reflection at its front, absorbs 52.9 by direct transitions. With only the radiative loss of a perfect absorber with that gap, a film's efficiency would be 15.2%. That is as uncertain as the absorption near the edge.", "The shift exceeds the gap that it corrects, so the strength of the absorption near the edge is uncertain. Where that absorption is strong, the index is uncertain too, even at long wavelengths. In a magnet one shift for all transitions is crude, and those within an ion's own shell, which colour many such crystals, are missing. If p, d or f levels of Hg form a band edge, spin–orbit coupling mixes them, which can brighten a weak or forbidden transition, though not one that parity forbids.", "The remaining notes are on the crystal's structure and ground state.", "In r²SCAN+rVV10, a gap as narrow as this crystal's is often half the real one, or less."]}, "run_times": {"this_property": ["HSE06 single point with band energies, 2 runs (24 atoms, 12 k-points, spin-polarised): 86 s (bands at 5 k-points) and 90 s (bands at 6 k-points) on 32 vCPUs (Intel Xeon).", "r²SCAN+rVV10 single point with independent-particle optics (24 atoms, 75 k-points, 259 bands, k·p interpolation between the k-points, spin-polarised): 4.3 min on 16 vCPUs (Intel Xeon).", "r²SCAN+rVV10 single point with independent-particle optics (24 atoms, 75 k-points, 1 k-point for the optics, 32 empty bands, spin-polarised): 2.1 min on 16 vCPUs (Intel Xeon).", "Together these used 3.3 vCPU-hours."]}}